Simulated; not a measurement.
{"material": "amorphous Ge₂₅Ga₂₂Te₅₃", "nominal_atomic_percent": {"Ga": 22.0, "Ge": 25.0, "Te": 53.0}, "how_its_cells_were_made": "A learned potential (a NEP) cooled 6 melts of about 100 atoms (starting temperature 1200 K) at 0.7 K/ps, under 0.3 GPa, and another, PET-MAD, annealed them. VASP, in r²SCAN+rVV10 without spin, then relaxed each glass's atoms and volume at 0 K. The melts were cooled under a load, which was chosen to bring six trial glasses near their measured densities. So fast a quench leaves more disorder than a real glass has, and the composition may really crystallise or unmix.", "cell": "Number 6 of 6. One cell's values scatter about the glass's.", "atoms_in_the_cell": {"Ga": 22, "Ge": 25, "Te": 53}, "structure": {"method": "A learned potential's quench, last relaxed in r²SCAN+rVV10 by our DFT code.", "cubic_cell_side_angstrom": 14.617, "positions_angstrom": {"Ga": [[2.56, 13.42, 1.88], [8.59, 8.03, 13.77], [11.64, 6.83, 11.61], [10.64, 6.89, 6.02], [9.68, 1.0, 12.01], [9.36, 0.92, 5.9], [4.14, 5.38, 3.55], [3.57, 1.97, 5.01], [12.12, 2.11, 4.49], [13.12, 14.25, 11.21], [13.07, 10.38, 11.41], [7.45, 12.06, 3.93], [12.17, 10.08, 4.77], [1.88, 13.59, 5.17], [5.62, 1.65, 11.44], [2.67, 5.51, 7.86], [4.44, 12.61, 10.0], [13.11, 14.14, 6.8], [5.83, 14.52, 7.74], [4.8, 7.47, 14.46], [5.66, 10.55, 7.49], [14.16, 6.09, 4.38]], "Ge": [[9.11, 0.17, 1.14], [11.27, 12.3, 3.83], [10.53, 10.58, 8.77], [4.21, 3.43, 14.37], [12.91, 7.14, 13.77], [14.25, 10.72, 0.74], [5.93, 0.47, 13.61], [11.31, 2.33, 13.43], [13.15, 3.25, 12.07], [0.66, 3.04, 0.84], [8.12, 4.69, 4.38], [10.2, 12.53, 1.63], [6.6, 6.5, 6.95], [5.47, 11.27, 14.47], [5.0, 13.57, 0.84], [0.09, 8.16, 8.0], [13.18, 13.87, 13.72], [12.01, 11.88, 0.03], [12.58, 11.99, 8.01], [14.04, 3.78, 8.74], [7.86, 4.66, 12.88], [5.35, 9.7, 10.95], [5.87, 5.63, 11.01], [11.81, 6.48, 1.64], [1.97, 5.76, 4.71]], "Te": [[5.31, 3.12, 3.55], [1.72, 3.54, 6.22], [10.2, 4.43, 14.41], [2.58, 1.44, 14.13], [0.99, 14.59, 7.37], [3.25, 10.78, 8.55], [6.84, 14.34, 2.63], [4.01, 0.58, 9.58], [8.24, 13.82, 13.28], [5.41, 10.87, 4.96], [4.04, 7.51, 11.91], [0.03, 9.18, 13.12], [7.33, 10.21, 12.93], [6.98, 8.5, 8.52], [8.94, 5.13, 7.08], [14.17, 10.52, 6.42], [0.15, 1.69, 10.73], [10.06, 9.42, 6.3], [1.0, 12.9, 14.27], [6.72, 2.7, 0.23], [6.11, 7.02, 4.42], [9.62, 2.18, 3.63], [10.85, 8.68, 0.26], [14.39, 12.2, 10.01], [7.32, 1.87, 7.14], [13.11, 14.14, 4.11], [9.39, 12.87, 5.68], [1.76, 11.55, 3.58], [8.53, 10.58, 2.13], [3.79, 11.55, 12.34], [12.25, 8.63, 9.62], [1.06, 5.65, 9.87], [5.14, 4.75, 8.36], [10.87, 11.32, 12.37], [2.59, 7.71, 6.41], [6.94, 12.44, 8.98], [7.09, 6.61, 0.73], [1.74, 0.93, 3.28], [13.44, 8.33, 3.1], [13.22, 4.03, 3.06], [12.95, 1.39, 0.68], [3.99, 9.57, 1.15], [11.78, 4.51, 10.2], [4.49, 14.17, 5.5], [9.82, 6.72, 3.56], [13.1, 6.2, 6.8], [11.67, 1.78, 7.1], [0.15, 4.76, 13.38], [3.18, 5.59, 0.96], [10.84, 14.49, 9.99], [4.01, 3.78, 11.75], [8.03, 2.71, 10.83], [9.02, 6.98, 11.4]]}}, "density": {"method": "The volume that VASP's r²SCAN+rVV10 gave after the learned potential's quench.", "known_error": "It was about 4% under the measured density in 32 chalcogenide glasses and films.", "g_per_cm3": 5.38}, "thermal_conductivity": {"method": "Calculated by the harmonic theory of Allen and Feldman, in r²SCAN+rVV10 without spin, by our plane-wave PAW DFT code. That relaxed the cell's atoms again at its volume, to 0.003 eV/Å, and found its force constants by perturbation theory, at 420 eV and Γ. They were interpolated to 4×4×4 wavevectors. The long-ranged forces of the Born charges are left out in this cell, where the filled and empty levels at that k-point, which may be a defect's, lie within 0.5 eV, and the levels there are smeared by 0.05 eV. A mode's diffusivity sums its couplings to the others by the heat flux, and we gave that sum's delta function a Gaussian's standard deviation of 0.36 meV, which is four spacings of the lower half of the modes. The modes have Bose–Einstein statistics, and the structure is frozen at every temperature. Anharmonicity, the long free paths of sound waves, any electrons' heat and a film's interfaces are left out.", "known_error": "It usually reads low, and it failed its check on changes. For about 35 chalcogenide glasses and films at room temperature, it gave a median of about 0.75 of the measured value, and 0.6 to 1.15 for eight in ten. Most bulk selenides read about 0.7, as did Ge₂Sb₂Te₅, the best-measured film, while one laboratory's films and two Te-rich glasses mostly read high. It followed the changes among bulk Ge–Ga–Se glasses, but among like tellurides it did worse than assuming none. Other temperatures are unchecked, and many such glasses soften or crystallise below 600 K.", "at_300_k_w_per_m_k": 0.167, "along_x_y_and_z_at_300_k_w_per_m_k": [0.156, 0.182, 0.163], "by_temperature_w_per_m_k": {"100 K": 0.154, "150 K": 0.162, "200 K": 0.165, "250 K": 0.166, "300 K": 0.167, "400 K": 0.168, "500 K": 0.169, "600 K": 0.169}}, "run_times": ["r²SCAN+rVV10 relaxation, perturbation theory and Allen–Feldman sums in our DFT code (100 atoms): 3,382 s on 16 vCPUs (AMD EPYC)."]}